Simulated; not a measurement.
{"molecule": "Rh(iPr-amd)(CO)2", "what": "The cross section and rate for the ionisation of dicarbonyl(N,N'-diisopropylacetamidinato)rhodium by electrons, with its polarisability, in the gas", "formula": "C10H17N2O2Rh", "ligands": {"iPr-amd": "N,N'-diisopropylacetamidinato", "CO": "carbonyl"}, "about": "Each species is calculated as one molecule in vacuum, in its lowest form found. Molecules are chosen to fill series, and some have never been made.", "series": ["The ions of Rh(CO)2X, in the gas", "The ions of Rh(iPr-amd)(CO)ₙ, in the gas"], "method": {"structure": "The lowest form found of the neutral, a singlet, from starts that the learned potential OrbMol-v2 proposed. It was relaxed in ωB97X-D3(BJ), in PySCF.", "cross_section": "The binary-encounter-Bethe (BEB) model of Kim and Rudd (Phys. Rev. A 50, 3954), a formula with no fitted constant, on the binding and kinetic energies of Hartree–Fock orbitals from PySCF 2.15.1. Those are in def2-TZVP. The level with the largest share (99%) of the orbital that ωB97X-D3(BJ)'s ion lacks is moved to ωB97M-V's vertical ionisation energy, as is any that lies above that, and the others keep Hartree–Fock's energies, which are often too deep. The rates depend strongly on those levels, so they're rougher than the peak. It's the total over all the ions that a collision gives, but leaves out excitation followed by autoionisation. Orbitals of like energies are listed together. Atoms beyond Ne have that basis uncontracted, and SBKJC core potentials, after Huo and Kim (Chem. Phys. Lett. 319, 576). Ionisation from those cores is left out.", "on_G₀W₀'s_levels": "The same sum, on ωB97X-D3(BJ)'s orbitals in that basis, with their binding energies from PySCF's G₀W₀ (density-fitted, by analytic continuation), and with no level moved. Each estimates a band of the photoelectron spectrum, without spin–orbit coupling, though beyond about 20 eV a real band often breaks up into satellites. Levels that DFT puts deeper than 40 eV only keep DFT's energies, and are marked so. A level's make-up is Löwdin's, in the free atoms' orbitals.", "dipole_and_polarisability": "ωB97M-V without its VV10 term, in PySCF, with all electrons in x2c-TZVPPall and diffuse functions. The polarisability is the electronic part alone, from the dipole in small static fields."}, "checks_against_measurements": ["On 1 measured peak cross section of a transition metal's compound, BEB on Hartree–Fock's levels is off by 0.30 Å² (2.0%), but that is too few to judge. BEB on G₀W₀'s levels is off by 9.7%.", "The rates, and the cross sections away from the peak, aren't checked.", "On 23 measured first photoelectron bands of transition metals' compounds (mostly closed shells), G₀W₀ is off by a mean of 0.25 eV (2.6%) and at most 0.7 eV, which passes the limit of 5% that was set beforehand. Their deeper levels aren't checked.", "On 16 measured polarisabilities (of hydrides, halides, three metallocenes and OsO4), ωB97M-V is off by a mean of 0.31 Å³ (3.6%), which passes the limit of 6% that was set beforehand, as do its trends. It had no case like this one, so this counts as unchecked."], "vertical_ionisation_energy_eV": {"ωB97M-V": 7.38, "PBE0-D3(BJ)": 7.28, "r²SCAN-D4": 7.24, "B2GP-PLYP-D3(BJ)": 7.61}, "Hartree–Fock_orbitals_[binding_eV,kinetic_eV,electrons]": [[8.4, 51.6, 2, "moved to the ionisation energy"], [9.5, 61.9, 2], [10.2, 65.4, 2], [11.2, 66.7, 2], [11.3, 49.9, 2], [11.8, 67.7, 2], [12.0, 42.9, 2], [12.6, 40.0, 2], [13.1, 38.5, 2], [13.4, 32.9, 4], [13.9, 34.1, 4], [14.6, 28.8, 6], [15.3, 28.8, 4], [15.8, 28.8, 2], [16.4, 28.0, 4], [16.8, 29.3, 2], [17.2, 53.6, 4], [17.7, 44.5, 4], [17.7, 51.9, 4], [18.4, 43.9, 2], [18.5, 32.2, 2], [19.6, 39.7, 2], [21.0, 38.5, 2], [22.0, 67.7, 4], [22.8, 39.7, 2], [25.3, 34.9, 4], [27.0, 37.1, 2], [27.2, 42.4, 2], [28.9, 37.6, 2], [31.7, 46.5, 2], [34.5, 48.6, 2], [41.0, 77.5, 4], [64.2, 64.8, 6], [101.7, 43.3, 2], [306.7, 436.0, 20], [422.5, 601.8, 4], [562.0, 794.4, 4]], "BEB_cross_section_Å²": {"8 eV": 0.118, "10 eV": 0.561, "12 eV": 1.36, "15 eV": 3.8, "20 eV": 10.3, "30 eV": 21.1, "50 eV": 31.0, "70 eV": 33.6, "100 eV": 33.5, "200 eV": 27.5, "500 eV": 16.5, "1000 eV": 10.1}, "its_peak": {"eV": 82, "Å²": 33.9}, "BEB_rate_coefficient_for_Maxwellian_electrons_m³_per_s": {"kT = 2 eV": {"value": 9e-16, "with_the_methods'_highest_and_lowest_ionisation_energies": [8.3e-16, 9.5e-16]}, "kT = 3 eV": {"value": 6.2e-15, "with_the_methods'_highest_and_lowest_ionisation_energies": [5.9e-15, 6.4e-15]}, "kT = 5 eV": {"value": 3.9e-14, "with_the_methods'_highest_and_lowest_ionisation_energies": [3.8e-14, 4e-14]}, "kT = 10 eV": {"value": 2.1e-13, "with_the_methods'_highest_and_lowest_ionisation_energies": [2.1e-13, 2.1e-13]}}, "on_G₀W₀'s_levels": {"G₀W₀_levels_[binding_eV,kinetic_eV,electrons,make-up]": [[7.5, 55.7, 2, "69% N 2p"], [7.8, 62.4, 2, "74% Rh 4d"], [8.6, 66.9, 2, "67% Rh 4d"], [9.3, 65.0, 2, "73% Rh 4d"], [9.9, 55.9, 2, "36% Rh 4d, 26% N 2p"], [10.1, 62.1, 2, "49% Rh 4d"], [10.9, 43.4, 2, "36% N 2p, 24% C 2p"], [11.6, 38.4, 2, "62% C 2p"], [12.2, 39.1, 2, "60% C 2p, 20% H 1s"], [12.5, 33.5, 4, "58% C 2p, 30% H 1s"], [12.8, 35.1, 4, "46% C 2p, 30% H 1s"], [13.7, 29.6, 6, "57% C 2p, 36% H 1s"], [14.3, 29.6, 4, "64% C 2p, 29% H 1s"], [14.7, 30.2, 2, "60% C 2p, 27% H 1s"], [15.2, 30.2, 4, "64% C 2p, 23% H 1s"], [15.4, 36.3, 2, "50% C 2p"], [15.5, 53.2, 6, "59% O 2p, 30% C 2p"], [15.7, 45.5, 4, "40% C 2p, 35% O 2p"], [15.7, 55.2, 2, "29% O 2p, 24% C 2p"], [16.4, 39.9, 2, "47% C 2p"], [16.8, 32.4, 2, "53% C 2p, 25% N 2p"], [17.5, 39.6, 2, "40% C 2p"], [18.8, 48.1, 2, "26% C 2s, 21% C 2p"], [18.8, 61.2, 4, "35% O 2p, 24% C 2s"], [20.2, 40.8, 2, "29% C 2s, 23% N 2p"], [22.3, 35.8, 4, "48% C 2s, 33% H 1s"], [23.6, 40.8, 4, "40% C 2s, 22% H 1s"], [25.0, 38.7, 2, "59% C 2s"], [26.8, 47.2, 2, "35% N 2s, 29% C 2s"], [29.1, 49.4, 2, "40% N 2s, 34% C 2s"], [34.5, 78.6, 4, "57% O 2s"], [55.8, 65.5, 2, "100% Rh 4p", "DFT's"], [57.0, 65.1, 4, "98% Rh 4p", "DFT's"], [90.0, 43.9, 2, "96% Rh 4s", "DFT's"], [280.6, 435.5, 20, "99% C 1s", "DFT's"], [391.8, 601.3, 4, "100% N 1s", "DFT's"], [525.1, 793.7, 4, "100% O 1s", "DFT's"]], "BEB_cross_section_Å²": {"8 eV": 0.101, "10 eV": 0.995, "12 eV": 2.52, "15 eV": 6.12, "20 eV": 14.5, "30 eV": 26.9, "50 eV": 37.4, "70 eV": 39.9, "100 eV": 39.2, "200 eV": 31.6, "500 eV": 18.8, "1000 eV": 11.5}, "its_peak": {"eV": 77, "Å²": 40.0}, "BEB_rate_coefficient_for_Maxwellian_electrons_m³_per_s": {"kT = 2 eV": 1.5e-15, "kT = 3 eV": 9.6e-15, "kT = 5 eV": 5.6e-14, "kT = 10 eV": 2.8e-13}, "agreement": "Its first level, at 7.55 eV, is 2% above ωB97M-V's vertical ionisation energy. Its peak is 18% above that on Hartree–Fock's levels, and its rate at kT = 3 eV is 54% above theirs."}, "in_ωB97M-V": {"dipole_moment_D": 3.63, "mean_polarisability_Å³": 26.4}, "atoms_in_ωB97X-D3(BJ)_Å": "Rh 0.000 0.000 0.000; C -1.566 -0.457 3.426; C -0.102 -0.807 3.168; C 0.836 0.313 3.626; N 0.080 -1.101 1.757; C 1.043 -1.869 1.258; C 1.992 -2.721 2.059; N 1.074 -1.770 -0.069; C 2.155 -2.282 -0.894; C 3.300 -1.270 -1.004; C 1.606 -2.656 -2.269; H -1.849 0.459 2.886; H -1.745 -0.286 4.499; H -2.224 -1.270 3.083; H 0.127 -1.716 3.752; H 0.689 0.548 4.692; H 1.890 0.032 3.475; H 0.646 1.227 3.040; H 3.005 -2.292 2.022; H 1.686 -2.796 3.108; H 2.042 -3.734 1.634; H 2.550 -3.202 -0.428; H 4.125 -1.666 -1.617; H 2.940 -0.339 -1.471; H 3.700 -1.011 -0.011; H 1.197 -1.767 -2.776; H 2.397 -3.079 -2.909; H 0.795 -3.394 -2.175; C 0.206 0.658 -1.733; O 0.356 1.050 -2.796; C -1.005 1.494 0.489; O -1.607 2.412 0.807", "run_times": ["ωB97X-D3(BJ) relaxations of a neutral species, with its vibrations, and its single points in four functionals and with spin–orbit coupling, and its ions at that structure, its Hartree–Fock orbitals and its dipole in small fields, in PySCF (32 atoms): 4,099 s on 16 vCPUs (Intel Xeon).", "ωB97X-D3(BJ) single points of a neutral and its cation, with the neutral's Hartree–Fock orbitals and G0W0 levels, in PySCF (32 atoms): 917 s on 32 vCPUs (AMD EPYC)."]}